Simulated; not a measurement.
{"formula": "LaAs2", "space_group": "Cc", "property": "point defect", "of": {"defect": "As vacancy", "site": ["As", "4a", 0.2029, 0.3772, 0.0967]}, "method": {"name": "r²SCAN supercell at one k-point, searched from several starting structures in PBEsol, corrected for its size, and set against HSE06's band edges", "program": "VASP 6.6.1, with our DFT code for the band edges and the permittivity, and pydefect 0.10.1 for the correction"}, "caution": "Some of these results are doubtful; see the notes after them.", "values": {"host_band_gap_eV": 1.05, "stable_charges": [3, 1, 0], "further_charges_may_be_stable": true, "transition_levels": [{"charges": "+3/+1", "above_valence_band_eV": 0.04, "below_conduction_band_eV": 1.02}, {"charges": "+1/0", "above_valence_band_eV": null, "below_conduction_band_eV": null}], "formation_energy_with_fermi_level_at_valence_band_top_eV": {"+3": 0.9, "+1": 0.97, "0": null}, "formation_energy_with_fermi_level_in_mid_gap_eV": 1.5, "growth_for_these_energies": {"favours_the_defect": "most", "chemical_potentials_from_elements_at_0_K_eV": {"As": -0.03}, "in_equilibrium_with": ["solid LaAs from the Materials Project"]}, "opposite_growth": {"chemical_potentials_from_elements_at_0_K_eV": {"As": 0.0}, "in_equilibrium_with": ["elemental As"], "adds_to_formation_energy_eV": 0.03}}, "structure": {"cell": {"a": 12.981, "b": 14.556, "c": 9.155, "beta": 134.81}, "sites": [["La", "4a", 0, 0.0405, 0], ["La", "4a", 0.1048, 0.4584, 0.304], ["La", "4a", 0.1833, 0.2218, 0.6023], ["La", "4a", 0.3898, 0.1973, 0.2067], ["As", "4a", 0.0803, 0.1286, 0.7864], ["As", "4a", 0.2029, 0.3772, 0.0967], ["As", "4a", 0.2926, 0.1274, 0.4276], ["As", "4a", 0.3136, 0.0256, 0.6752], ["As", "4a", 0.3201, 0.3735, 0.9687], ["As", "4a", 0.3947, 0.3725, 0.6937], ["As", "4a", 0.479, 0.1188, 0.9879], ["As", "4a", 0.4858, 0.2477, 0.6289]], "relaxed_in": "r²SCAN", "starting_structure": "a measured one from the Crystallography Open Database"}, "ground_state": {"method": "r²SCAN", "program": "our DFT code", "energy_above_hull_meV_per_atom": 0, "magnetic_order": "none"}, "notes_on_the_results": {"notes": ["Charges from +3 to −1 were calculated, in a supercell of 48 atoms whose images lie 9.8 Å apart. There, at one mean-value k-point, away from Γ, VASP relaxed ten defect structures with PBEsol, and then, with r²SCAN, the best at each charge that the defect held. A relaxation stops, often at its first step in the second functional, once it is predicted to gain under 4 meV more in the first or 8 meV in the second, and that gain is counted. One that runs out of steps may have up to 50 meV left. The size correction (after Kumagai and Oba) uses a static permittivity of 25 to 26 by axis. Of three sites it is on the one that is lowest at a charge of +1, by 0.36 and 0.54 eV in PBEsol. Its other charges were started only there, and on another site its levels may differ. Of the eight sites that As has, only three were calculated.", "Aligned by the mean electrostatic potential, HSE06's valence-band top lies 0.16 eV below r²SCAN's, and its conduction-band bottom 0.09 eV above r²SCAN's, whose gap is 0.80 eV with the supercell's settings. Unless it is said below, a deep level stays put while those edges move, so its depth changes by that edge's shift.", "The level (+3/+1) is where those two charges cross, but the charge +2 may be stable between them, since not every starting structure settled in the search for a distortion that traps its electron. The charge of +1 may not be stable at all, since the state at a charge of +2 may lie lower. The level (+1/0) isn't settled: at a charge of 0, its electron might trap itself in so polar a crystal, and no distortion that would trap it was calculated. It isn't known whether the defect can turn negative.", "At a charge of +1, its nearest As (at first 2.49 Å away) moves about 0.6 Å inwards. At a charge of +3, its nearest As (at first 2.49 Å away) moves about 0.55 Å outwards, and two As have formed a bond of 2.58 Å.", "Much of the conduction-band bottom lies on La, whose 4f levels r²SCAN misplaces, so the defect's levels are less sure than usual. Not every starting structure settled in the search for a distortion that traps an electron at a charge of +3, so a lower state at a charge of +2 may have been missed.", "These further numbers aren't settled. A state at a charge of +2 isn't counted, since a carrier might trap itself more deeply. If it is counted, then by r²SCAN's own states, at +3, +2 and +1, the metastable (+3/+2) lies 0.29 eV above the valence-band top. A carrier in a wide orbital is counted from its band edge there, and moves with it from r²SCAN to HSE06. The energy of so spread a hole depends on the cell. At its one k-point, the perfect crystal's highest filled level lies 0.19 eV below the valence-band top. With a calculated band mass of 0.54 free-electron masses, a hydrogen-like model would bind the electron at a charge of 0 by roughly 0.011 eV.", "These numbers aren't settled, and are only for information. With the Fermi level at the valence-band top, the formation energy came out at 2.01 eV or less at a charge of 0. A bound isn't a run's energy, but that of the next charge with a weakly bound carrier added.", "The level (+3/+1) lies inside r²SCAN's own valence band, and would leave the gap if it moved with that edge to HSE06's. The level (+3/+1) lies so near the valence-band top that the charge +3 may not be stable.", "Another form of this crystal is 1 meV per atom lower, so this one may be unstable to a distortion that this supercell can't hold.", "The remaining notes are on the crystal's structure and ground state.", "At its size, the gap in r²SCAN is typically 20 to 40% too narrow, by our tests, and can be under half the real one."], "on_the_method": {"known_error": "This sort of defect wasn't checked systematically, but donors' levels deeper than 0.1 eV were 0.4 eV from measured ones on average, and anion vacancies' 0.6 eV; formation energies were 0.5 eV off for Schottky and Frenkel pairs, nearly all in halides, and a like calculation of neutral oxygen vacancies was 0.8 eV off."}}, "run_times": {"this_property": ["Our DFT code, r²SCAN single point (24 atoms, 16 k-points): 32 s on 4 vCPUs (Intel Xeon).", "Our DFT code, HSE06 single point with band energies (24 atoms, 3×3×3 k-mesh, bands at 3 k-points): 11 min on 32 vCPUs (Intel Xeon).", "Our DFT code, r²SCAN single point with band energies (24 atoms, 36 k-points, bands at 4 k-points): 29 s on 16 vCPUs (Intel Xeon).", "Our DFT code, r²SCAN DFPT Γ-point phonons, permittivity and Born charges with their ground state (24 atoms, 48 k-points, further k-points of its own for the field's response): 14 min on 16 vCPUs (Intel Xeon).", "pydefect, finite-size charge corrections, 11 runs: 1 to 3 s each on 4 vCPUs, summing to 26 s.", "Its runs, timed or not, include those on the perfect crystal, and any on an element, but not those behind its hull of competing phases."]}}